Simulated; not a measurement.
{"material": "ZrO2 with Sr on 6.25% of the cation sites and compensating vacancies on 3.12% of the O sites, with the dopants filling adjacent cation planes in turn, normal to the polar phase's c axis, stress-free", "series": ["ZrO2 with 2 Sr on cation sites and 2 anion vacancies, in a cell of 32 formula units, stress-free: the dopants' arrangement changes"], "method": "Plane-wave PAW DFT in our DFT code, with static nuclei, in a neutral periodic cell of 32 formula units, Zr30Sr2O62. Structures were searched with the learned potential PET-MAD, which also proposed the steps, and relaxed on r²SCAN+rVV10's forces at the k-point (¼, ¼, ¼). Values in r²SCAN, PBEsol and LDA are each relaxed again in that functional, on its own lattice, and HSE06's are single points on the r²SCAN+rVV10 structures. Energies, gaps and charges are taken on four k-points that include Γ, after a search for lower electronic states, which also tries spin in the main method, and in the others if the gap is narrow. A gap is between the last filled and the first empty level there, a defect's included. The smooth cutoff is centred at 570 eV, or 510 eV in HSE06. The cell's edges are free and its angles held, but for the monoclinic phase's own. The polar phase's long axis is a, its polar and spacer layers alternate along b, and its polar axis is c. Space groups are those of the pure oxides. Each phase was tested for a plateau by relaxing its atoms further, towards 0.001 eV/Å, and then its cell if they moved, and any fall of over 0.5 meV per formula unit was kept. VASP 6.6.1 repeated the r²SCAN+rVV10 points at (¼, ¼, ¼) and 600 eV. Coordinations are Hoppe's effective ones, with their weighted bond lengths. PET-MAD tried each compensating vacancy or guest anion on each site in turn, separately in each stress-free phase. With several such vacancies that reaches only a few of their arrangements, so a phase's lowest one may lie several to tens of meV per formula unit under the one that is given. The search for the tetragonal phase leans against forms in which Hf and Zr lose their eighth bond, and of two searches for a sevenfold phase, one that keeps it whole is preferred to one that half collapses. Two cells' levels are lined up by the mean electrostatic potential at their O atoms. There is no vibrational, surface or interface energy.", "known_errors": ["The checks against measurements give mean differences, for r²SCAN+rVV10 unless another method is named. Our marks were set beforehand. A value's is in brackets, and changes between compositions or stresses have to be within 50% of their size, with 80% going the right way.", "The polar phase's lattice constants, against measured ones of HfO2 with Ce, Y or Zr and of ZrO2: 0.6% off on 16 values (mark 1%). This met our marks.", "The HSE06 gap, against a film of Hf0.5Zr0.5O2: 6% too high on 1 value (mark 10%). This met our marks.", "The tetragonal phase's energy over the monoclinic's at 0 K, against the heats of that change in hot HfO2 and ZrO2: 28% too high on 2 values (mark 30%); the change is 98% off. This missed our marks.", "Whether the dopants with which one lab found a high remanent polarisation (Y, La, Sr, Ba, Nd, Sm and Er) favour polar over monoclinic HfO2, at 6.25%, more than those with a low one (Al, Ga, In, Mg, Co and Ni): 42 of 42 pairs go the right way. This met our marks. The order within either group wasn't tested.", "Which way HfO2's phases move with more Y, Sr, Ba, Mg or Ce, against experiment: 5 of 6 go the right way. This met our marks. The wrong one is Mg's.", "Other dopants weren't checked, nor the effects of vacancies or strain.", "VASP's r²SCAN+rVV10 differs by 6% on 23 energies (of 36 meV per formula unit on average).", "In undoped crystals, on 33 energies (of 47 meV per formula unit on average), the differences from the RPA are 6% for r²SCAN+rVV10, 33% for r²SCAN, 13% for PBEsol, 35% for LDA and 50% for HSE06.", "A doped cell's stress-free phases are searched twice, the second time harder. So a lower form may remain.", "Another quasi-random arrangement of the dopants changed 84 energies between phases by 24% on average, and 28 meV per formula unit at most."], "doubts": ["Some of these results are doubtful; see the notes after them."], "energy_over_the_polar_phase_meV_per_formula_unit": {"monoclinic (P2₁/c)": {"r²SCAN+rVV10": -22.3, "r²SCAN": -35.8, "PBEsol": -39.0, "LDA": -28.6, "HSE06": -49.5, "r²SCAN+rVV10 in VASP": -23.2, "methods_agree_on_the_sign": "yes"}, "antipolar orthorhombic (Pbca)": {"r²SCAN+rVV10": -6.0, "r²SCAN": -3.3, "PBEsol": -4.1, "LDA": -5.1, "HSE06": -0.9, "r²SCAN+rVV10 in VASP": -6.1, "methods_agree_on_the_sign": "too close to tell"}, "tetragonal (P4₂/nmc)": {"r²SCAN+rVV10": -18.5, "r²SCAN": -15.5, "PBEsol": -17.0, "LDA": -25.4, "HSE06": -16.8, "r²SCAN+rVV10 in VASP": -18.7, "methods_agree_on_the_sign": "yes"}}, "lowest_of_these": {"r²SCAN+rVV10": "monoclinic", "r²SCAN": "monoclinic", "PBEsol": "monoclinic", "LDA": "monoclinic", "HSE06": "monoclinic", "r²SCAN+rVV10 in VASP": "monoclinic"}, "changes": {"from": "ZrO2 with Sr on 6.25% of the cation sites and compensating vacancies on 3.12% of the O sites, stress-free", "the polar phase's own energy, in meV per formula unit": {"r²SCAN+rVV10": -14.7, "r²SCAN": -14.8, "PBEsol": -13.9, "LDA": -15.1, "HSE06": -16.3, "methods_agree_on_the_sign": "yes"}, "the monoclinic (P2₁/c) phase's energy over the polar phase's, in meV per formula unit": {"r²SCAN+rVV10": -23.9, "r²SCAN": -21.4, "PBEsol": -21.8, "LDA": -24.8, "HSE06": -20.4, "methods_agree_on_the_sign": "yes"}, "the antipolar orthorhombic (Pbca) phase's energy over the polar phase's, in meV per formula unit": {"r²SCAN+rVV10": 16.0, "r²SCAN": 16.6, "PBEsol": 15.4, "HSE06": 18.2, "methods_agree_on_the_sign": "yes among these, but there is no value in LDA", "note": "The other case's record lists a doubt on this."}, "the tetragonal (P4₂/nmc) phase's energy over the polar phase's, in meV per formula unit": {"r²SCAN+rVV10": -4.9, "r²SCAN": -7.8, "PBEsol": -2.7, "LDA": 8.7, "HSE06": -8.4, "methods_agree_on_the_sign": "no"}, "the polar phase's gap, in eV": {"r²SCAN+rVV10": 0.09, "r²SCAN": 0.07, "PBEsol": 0.08, "LDA": 0.09, "HSE06": 0.1, "methods_agree_on_the_sign": "yes"}, "the polar phase's last filled and first empty levels, in eV": {"HSE06": [0.05, 0.15]}}, "phases": {"polar orthorhombic (Pca2₁)": {"search": "PET-MAD relaxed 307 starts, of which 155 kept this phase, and r²SCAN+rVV10 refined 9.", "r²SCAN+rVV10": {"a_b_c_A": [5.275, 5.086, 5.133], "volume_per_cation_site_A3": 34.42, "by_element": {"Sr": {"coordination": 6.5, "bond_A": 2.459, "bader_charge_e": 1.59}, "Zr": {"coordination": 6.5, "bond_A": 2.139, "bader_charge_e": 2.68}, "O": {"coordination": 3.3, "bond_A": 2.143, "bader_charge_e": -1.35}}, "mean_anion_shifts_from_fluorite_A": {"tetragonal_along_a": 0.326, "polar_along_c": 0.285, "antipolar_along_c": 0.277}, "rms_shift_from_the_pure_phase_A": 0.19}, "r²SCAN": {"a_b_c_A": [5.289, 5.099, 5.147]}, "PBEsol": {"a_b_c_A": [5.259, 5.076, 5.121]}, "LDA": {"a_b_c_A": [5.213, 5.042, 5.081]}, "gap_eV": {"r²SCAN+rVV10": 4.03, "r²SCAN": 4.06, "PBEsol": 3.57, "LDA": 3.55, "HSE06": 5.14}, "lowest_sites_found": [{"what": "anion vacancy", "bonded_sites": ["Sr", "Zr", "Zr"], "nearest_dopant_A": 2.0, "nearest_vacancy_A": 2.7}, {"what": "anion vacancy", "bonded_sites": ["Sr", "Sr", "Zr"], "nearest_dopant_A": 2.0, "nearest_vacancy_A": 2.7}]}, "monoclinic (P2₁/c)": {"search": "PET-MAD relaxed 171 starts, of which 170 kept this phase, and r²SCAN+rVV10 refined 4.", "r²SCAN+rVV10": {"a_b_c_A": [5.313, 5.177, 5.232], "angles_deg": [90.0, 90.0, 99.9], "volume_per_cation_site_A3": 35.45, "by_element": {"Sr": {"coordination": 4.9, "bond_A": 2.371, "bader_charge_e": 1.57}, "Zr": {"coordination": 6.7, "bond_A": 2.142, "bader_charge_e": 2.68}, "O": {"coordination": 3.4, "bond_A": 2.147, "bader_charge_e": -1.35}}}, "r²SCAN": {"a_b_c_A": [5.339, 5.197, 5.236], "angles_deg": [90.0, 90.0, 100.1]}, "PBEsol": {"a_b_c_A": [5.308, 5.174, 5.22], "angles_deg": [90.0, 90.0, 100.3]}, "LDA": {"a_b_c_A": [5.256, 5.132, 5.185], "angles_deg": [90.0, 90.0, 100.1]}, "gap_eV": {"r²SCAN+rVV10": 4.17, "r²SCAN": 4.18, "PBEsol": 3.66, "LDA": 3.66, "HSE06": 5.25}, "last_filled_and_first_empty_levels'_shifts_from_the_polar_phase_eV": {"HSE06": [0.01, 0.12]}, "lowest_sites_found": [{"what": "anion vacancy", "bonded_sites": ["Sr", "Sr", "Zr"], "nearest_dopant_A": 2.1, "nearest_vacancy_A": 2.6}, {"what": "anion vacancy", "bonded_sites": ["Sr", "Sr", "Zr"], "nearest_dopant_A": 2.1, "nearest_vacancy_A": 2.6}]}, "antipolar orthorhombic (Pbca)": {"search": "PET-MAD relaxed 179 starts, of which 176 kept this phase, and r²SCAN+rVV10 refined 14.", "r²SCAN+rVV10": {"a_b_c_A": [5.274, 5.057, 5.135], "volume_per_cation_site_A3": 34.23, "by_element": {"Sr": {"coordination": 6.4, "bond_A": 2.458, "bader_charge_e": 1.59}, "Zr": {"coordination": 6.6, "bond_A": 2.142, "bader_charge_e": 2.68}, "O": {"coordination": 3.3, "bond_A": 2.145, "bader_charge_e": -1.35}}}, "r²SCAN": {"a_b_c_A": [5.281, 5.074, 5.15]}, "PBEsol": {"a_b_c_A": [5.258, 5.05, 5.123]}, "LDA": {"a_b_c_A": [5.217, 5.016, 5.081]}, "gap_eV": {"r²SCAN+rVV10": 4.11, "r²SCAN": 4.14, "PBEsol": 3.62, "LDA": 3.62, "HSE06": 5.22}, "last_filled_and_first_empty_levels'_shifts_from_the_polar_phase_eV": {"HSE06": [-0.07, 0.02]}, "lowest_sites_found": [{"what": "anion vacancy", "bonded_sites": ["Sr", "Zr", "Zr"], "nearest_dopant_A": 2.0, "nearest_vacancy_A": 2.7}, {"what": "anion vacancy", "bonded_sites": ["Sr", "Sr", "Zr"], "nearest_dopant_A": 2.0, "nearest_vacancy_A": 2.7}]}, "tetragonal (P4₂/nmc)": {"search": "PET-MAD relaxed 219 starts, of which 202 kept this phase, and r²SCAN+rVV10 refined 18.", "r²SCAN+rVV10": {"a_b_c_A": [5.176, 5.13, 5.148], "volume_per_cation_site_A3": 34.17, "by_element": {"Sr": {"coordination": 7.5, "bond_A": 2.508, "bader_charge_e": 1.61}, "Zr": {"coordination": 6.6, "bond_A": 2.146, "bader_charge_e": 2.69}, "O": {"coordination": 3.3, "bond_A": 2.151, "bader_charge_e": -1.35}}, "rms_shift_from_the_pure_phase_A": 0.4, "share_of_Hf_and_Zr_with_eight_bonds_of_those_that_vacancies_allow": 0.44}, "r²SCAN": {"a_b_c_A": [5.194, 5.141, 5.159]}, "PBEsol": {"a_b_c_A": [5.16, 5.117, 5.136]}, "LDA": {"a_b_c_A": [5.11, 5.078, 5.096]}, "gap_eV": {"r²SCAN+rVV10": 4.18, "r²SCAN": 4.2, "PBEsol": 3.7, "LDA": 3.68, "HSE06": 5.3}, "last_filled_and_first_empty_levels'_shifts_from_the_polar_phase_eV": {"HSE06": [0.02, 0.18]}, "lowest_sites_found": [{"what": "anion vacancy", "bonded_sites": ["Sr", "Zr", "Zr", "Zr"], "nearest_dopant_A": 2.1, "nearest_vacancy_A": 5.7}, {"what": "anion vacancy", "bonded_sites": ["Zr", "Zr", "Zr", "Zr"], "nearest_dopant_A": 4.2, "nearest_vacancy_A": 5.7}]}, "non-polar orthorhombic (Pbcn)": {"search": "PET-MAD relaxed 395 starts, of which 17 kept this phase, and r²SCAN+rVV10 refined 3.", "not_found": "In r²SCAN+rVV10 it relaxed to a structure nearer to the tetragonal phase. It ended 0.30 Å rms from the pure tetragonal phase, with 3 atoms over 0.7 Å from its sites, and 19% of the way to the antipolar phase. That end lies at +26.0 meV per formula unit from the polar phase."}}, "r²SCAN+rVV10_structure_of_the_polar_phase": {"cell_A": [[10.55, 0.0, 0.0], [0.0, 10.171, 0.0], [0.0, 0.0, 10.265]], "fractional_positions": {"Sr": "0.0045 0.9900 0.9969; 0.7476 0.7588 0.9987", "Zr": "0.0212 0.0073 0.5010; 0.9875 0.2405 0.2482; 0.9870 0.2436 0.7562; 0.0115 0.5120 0.0015; 0.0181 0.5061 0.5009; 0.9868 0.7390 0.2557; 0.9917 0.7318 0.7437; 0.2337 0.0109 0.2524; 0.2368 0.0093 0.7496; 0.2564 0.2432 0.9997; 0.2669 0.2404 0.5014; 0.2344 0.5082 0.2501; 0.2380 0.5055 0.7510; 0.2687 0.7398 0.0003; 0.2718 0.7423 0.5004; 0.4948 0.0107 0.0149; 0.5185 0.0080 0.5004; 0.4842 0.2453 0.2523; 0.4870 0.2405 0.7540; 0.5124 0.5047 0.9987; 0.5177 0.5051 0.4998; 0.4866 0.7393 0.2435; 0.4908 0.7392 0.7442; 0.7382 0.0140 0.2519; 0.7420 0.0223 0.7430; 0.7637 0.2440 0.0088; 0.7687 0.2464 0.4979; 0.7356 0.5098 0.2441; 0.7378 0.5074 0.7523; 0.7594 0.7344 0.4865", "O": "0.1350 0.1470 0.1311; 0.1191 0.1444 0.3765; 0.1357 0.1430 0.6231; 0.1233 0.1535 0.8685; 0.0693 0.4103 0.1813; 0.1848 0.4087 0.4324; 0.0672 0.4125 0.6814; 0.1845 0.4166 0.9305; 0.1377 0.6465 0.1262; 0.1177 0.6424 0.3802; 0.1416 0.6418 0.6265; 0.1122 0.6518 0.8787; 0.0864 0.8970 0.2008; 0.1892 0.9107 0.4374; 0.0705 0.9071 0.6821; 0.2015 0.8996 0.9164; 0.3777 0.1141 0.1320; 0.3686 0.1061 0.3809; 0.3906 0.1060 0.6305; 0.3622 0.1071 0.8808; 0.3196 0.3460 0.1795; 0.4327 0.3428 0.4280; 0.3196 0.3392 0.6806; 0.4310 0.3378 0.9273; 0.3823 0.6059 0.1242; 0.3686 0.6092 0.3726; 0.3887 0.6043 0.6235; 0.3628 0.6114 0.8732; 0.3385 0.8560 0.1609; 0.4380 0.8436 0.4205; 0.3317 0.8456 0.6720; 0.4661 0.8394 0.9215; 0.6255 0.1419 0.1242; 0.6164 0.1424 0.3757; 0.6354 0.1497 0.6236; 0.6113 0.1042 0.8764; 0.5726 0.3993 0.1707; 0.6828 0.4075 0.4218; 0.5681 0.4045 0.6729; 0.6774 0.3954 0.9178; 0.6223 0.6305 0.1297; 0.6176 0.6438 0.3736; 0.6410 0.6407 0.6218; 0.6065 0.6239 0.8646; 0.5888 0.8979 0.1603; 0.6858 0.9094 0.4275; 0.5957 0.8973 0.6718; 0.8732 0.1161 0.1343; 0.8701 0.1076 0.3807; 0.8865 0.1032 0.6275; 0.8520 0.1257 0.8722; 0.8220 0.3483 0.1759; 0.9356 0.3431 0.4271; 0.8222 0.3463 0.6706; 0.9353 0.3426 0.9324; 0.8877 0.6093 0.1287; 0.8653 0.6040 0.3744; 0.8834 0.6220 0.6199; 0.8767 0.5987 0.8677; 0.8390 0.8567 0.1936; 0.9316 0.8365 0.4528; 0.8447 0.8606 0.8013"}}, "notes_on_the_results": {"doubts": ["The cell that is listed as tetragonal is so only on average. It has distorted with the cell's own period, and only 44% of the Hf and Zr that could have eight bonds keep them. An undistorted tetragonal phase would lie higher."]}, "run_times": ["one phase's search with PET-MAD, and its r²SCAN+rVV10 relaxations in our DFT code, 10 runs (94 atoms): 585 to 9,954 s each on 8 vCPUs (AMD EPYC, Intel Xeon).", "tighter r²SCAN+rVV10 relaxations of the phases in our DFT code, 4 runs (94 atoms): 58 to 134 s each on 8 vCPUs (AMD EPYC, Intel Xeon).", "r²SCAN+rVV10 single points in our DFT code, with a search for lower electronic states and Bader charges (94 atoms): 1,584 s on 8 vCPUs (AMD EPYC).", "the phases, bands and saddle relaxed again in r²SCAN, in our DFT code, with steps from PET-MAD (94 atoms): 1,582 s on 8 vCPUs (AMD EPYC).", "tighter r²SCAN relaxations of the phases in our DFT code (94 atoms): 293 s on 8 vCPUs (Intel Xeon).", "r²SCAN single points in our DFT code, with a search for lower electronic states (94 atoms): 573 s on 8 vCPUs (Intel Xeon).", "the phases, bands and saddle relaxed again in PBEsol, in our DFT code, with steps from PET-MAD (94 atoms): 2,063 s on 8 vCPUs (Intel Xeon).", "tighter PBEsol relaxations of the phases in our DFT code (94 atoms): 437 s on 8 vCPUs (Intel Xeon).", "PBEsol single points in our DFT code, with a search for lower electronic states (94 atoms): 226 s on 8 vCPUs (Intel Xeon).", "the phases, bands and saddle relaxed again in LDA, in our DFT code, with steps from PET-MAD (94 atoms): 1,374 s on 8 vCPUs (AMD EPYC).", "tighter LDA relaxations of the phases in our DFT code (94 atoms): 231 s on 8 vCPUs (Intel Xeon).", "LDA single points in our DFT code, with a search for lower electronic states (94 atoms): 279 s on 8 vCPUs (Intel Xeon).", "HSE06 single points in our DFT code, with a search for lower electronic states (94 atoms): 53 s on one H100."]}